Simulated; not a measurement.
{"formula": "Bi2MoSbO8", "space_group": "Cmmm", "property": "Bader charges", "method": {"name": "r²SCAN+U (U = 2.7 eV on Mo), with Bader's analysis of the density", "program": "our DFT code", "known_error": "In our tests on over 100 crystals, our DFT code's and VASP's mean charges of an element differed by 0.01 e in the median, and by about 0.3 e at most, in perchlorates, where our DFT code's match a calculation with all the electrons."}, "notes": ["Sites are numbered by element in the order of the structure's list, and are given only where an element's atoms differ by 0.05 e or more.", "A Bader charge is not an oxidation state: in a salt it's usually smaller, and in an alloy it also counts how the atoms share the space.", "Our own script averages the atoms' charges, and gives any maximum of the density on a bond between two like atoms of a non-metal or metalloid to those atoms.", "The values leave out spin–orbit coupling.", "The remaining notes are on the crystal's structure and ground state.", "The gap in r²SCAN+U may be too narrow, but a U on Mo or W can also open a gap in a crystal that is really a metal.", "r²SCAN+U can choose the wrong magnetic order, or give one to a crystal that really has none.", "A U can give moments to a compound with one d electron that really has none, as it does the metal SrVO₃, and VO₂, whose ions really pair."], "values": {"mean_charges_e": {"Bi": 2.04, "Mo": 2.64, "Sb": 3.0, "O": -1.22}, "charges_of_unlike_sites_e": {"O1": -1.13, "O2": -1.26, "O3": -1.24}, "mean_basin_volumes_Å3": {"Bi": 17.1, "Mo": 10.5, "Sb": 9.8, "O": 14.3}}, "structure": {"cell": {"a": 7.128, "b": 7.236, "c": 6.557}, "sites": [["Bi", "4k", 0, 0, 0.2512], ["Mo", "2b", 0.5, 0, 0], ["Sb", "2c", 0.5, 0, 0.5], ["O", "4g", 0.2423, 0, 0], ["O", "4h", 0.2184, 0, 0.5], ["O", "8n", 0, 0.3266, 0.2569]], "relaxed_in": "r²SCAN+U (U = 2.7 eV on Mo)", "starting_structure": "a calculated one from the Alexandria database"}, "ground_state": {"method": "r²SCAN+U", "program": "our DFT code", "energy_above_hull_meV_per_atom": 143, "magnetic_order": "antiferromagnetic"}, "run_times": {"this_property": ["Our DFT code, r²SCAN+U single point with Bader charges (24 atoms, 128 k-points, spin-polarised): 28 s on 16 vCPUs (AMD EPYC)."]}}